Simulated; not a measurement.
{"material": "Hg₀.₁₈₇₅Cd₀.₁₂₅Mg₀.₆₈₇₅S/Al₀.₃₁₂₅Ga₀.₆₈₇₅As₀.₇₅Sb₀.₂₅ on Ge(110)", "family": "junctions between semiconductors of different families", "design": {"substrate": "Ge", "face": "110", "first": "Hg0.1875Cd0.125Mg0.6875S", "second": "Al0.3125Ga0.6875As0.75Sb0.25"}, "junction": "Hg₀.₁₈₇₅Cd₀.₁₂₅Mg₀.₆₈₇₅S/Al₀.₃₁₂₅Ga₀.₆₈₇₅As₀.₇₅Sb₀.₂₅ on Ge(110)", "substrate": "Ge", "face": "110", "method": "VASP. Each layer is strained to the substrate's lattice and relaxed in r²SCAN+rVV10. Its band edges are HSE06's, plus the shift that spin–orbit coupling gives the valence edge in r²SCAN. A superlattice of the two, relaxed in r²SCAN, lines them up. An alloy's conduction edge is the centre of its lowest unfolded valley. Its valence edge comes from the centre of its cell's three top levels, split again by the standard three-band formula, with its parents' calculated splitting under this strain and the cell's own strength of spin–orbit coupling.", "check_against_measurements": {"summary": "Against 14 measured junctions between families, the barrier for holes missed by 0.38 eV on average and by up to 0.75. Ten have germanium or its tin alloy as one side, six of them from one laboratory, and all ten steps came out too large in size. Only two join a III–V to a II–VI, and both came out about 0.2 eV too small. The other two, with silicon and copper chloride, came out 0.6 eV too small, and silicon-rich layers were left out of these rules after that was seen. Ten were measured on (001), where the offset depends on the interface's make-up, and all were calculated on (110). Barriers for electrons missed by 0.34 on average, their changes were no better than predicting none, and the gaps weren't scored.", "properties": {"barrier for holes": {"bar": "missed, with values 0.38 eV off on average against a bar of 0.34, though its error in a change is 0.17 where predicting no change has 0.49", "least_change_taken_as_resolved": "0.65 eV"}}, "failed": {"barrier for electrons": "an error in a change of 0.34 eV, against a bar of 0.17 and 0.33 for predicting no change"}}, "limits": "The atoms are at rest and the interfaces abrupt. Each layer is taken as coherent and uniform, whether or not it could be grown so. This method's gaps are mostly too small, by up to about 0.3 eV in cubic III–V compounds, 0.5 in cubic II–VI ones and 0.9 in ZnO, so it can close a narrow gap that is really open. Real interfaces between families mix and dope each other, which is left out. Against the centre of the top levels in cells of 256 atoms, in r²SCAN without spin–orbit coupling, an alloy's valence edge was mostly within 0.04 eV, but up to 0.12 too low in alloys of very unlike anions, whose highest, partly localised level lay up to 0.18 above it. The small cell also mixes the valleys, so the conduction edge can lie 0.3 eV above the cell's lowest level, and is then uncertain by about 0.1.", "definition": "A barrier is the step in energy that a carrier meets in passing from the first layer into the second, as the mean of the superlattice's two interfaces. For electrons it is the second layer's conduction edge less the first's, and for holes the first layer's valence edge less the second's.", "barriers_eV": {"HSE06": {"electrons": 0.533, "holes": -2.162}, "HSE06 with spin–orbit coupling": {"electrons": 0.533, "holes": -2.267}}, "alignment_as_calculated": "of type II, with electrons in the first layer and holes in the second, whose edges lie 0.73 eV apart, though its smaller barrier is near enough to zero for the method's error to change the type", "first_layer": {"material": "Hg0.1875Cd0.125Mg0.6875S", "cell": "one special quasirandom structure of 32 atoms", "unstrained_a_by_Vegards_law_A": 5.723, "mean_strain_in_plane_percent": -1.28, "strain_along_growth_axis_percent": 1.3, "mean_tensile_stress_in_plane_GPa": -1.0, "mean_bond_lengths_A": {"Cd–S": 2.526, "Hg–S": 2.552, "Mg–S": 2.437}, "band_gap_eV": {"HSE06": 3.01, "HSE06 with spin–orbit coupling": 3.0}, "HSE06_valleys_above_conduction_edge_eV": {"Γ": [0.0], "X": [1.47, 1.46, 1.41], "Δ": [1.63, 1.62, 1.56], "L": [1.93, 1.94, 1.88, 1.88]}, "splitting_of_top_two_valence_bands_from_its_parents_under_this_strain_eV": 0.055, "small_cells_own_highest_level_above_the_valence_edge_eV": 0.031, "structure_before_relaxing": {"cell_A": [[7.99, 0.0, 0.0], [0.0, 11.3, 0.0], [0.0, 0.0, 8.156]], "symbols": ["Hg", "S", "Mg", "S", "Hg", "S", "Mg", "S", "Cd", "S", "Cd", "S", "Hg", "S", "Mg", "S", "Mg", "S", "Mg", "S", "Mg", "S", "Mg", "S", "Mg", "S", "Mg", "S", "Mg", "S", "Mg", "S"], "positions_A": [[0.0, 0.0, 1.02], [0.0, 1.412, 3.059], [1.998, 2.825, 3.059], [1.998, 4.238, 1.02], [0.0, 0.0, 5.098], [0.0, 1.412, 7.137], [1.998, 2.825, 7.137], [1.998, 4.238, 5.098], [0.0, 5.65, 1.02], [0.0, 7.062, 3.059], [1.998, 8.475, 3.059], [1.998, 9.888, 1.02], [0.0, 5.65, 5.098], [0.0, 7.062, 7.137], [1.998, 8.475, 7.137], [1.998, 9.888, 5.098], [3.995, 0.0, 1.02], [3.995, 1.412, 3.059], [5.993, 2.825, 3.059], [5.993, 4.238, 1.02], [3.995, 0.0, 5.098], [3.995, 1.412, 7.137], [5.993, 2.825, 7.137], [5.993, 4.238, 5.098], [3.995, 5.65, 1.02], [3.995, 7.062, 3.059], [5.993, 8.475, 3.059], [5.993, 9.888, 1.02], [3.995, 5.65, 5.098], [3.995, 7.062, 7.137], [5.993, 8.475, 7.137], [5.993, 9.888, 5.098]]}, "structure_after_relaxing": {"cell_A": [[7.99, 0.0, 0.0], [0.0, 11.3, 0.0], [0.0, 0.0, 8.199]], "symbols": ["Hg", "S", "Mg", "S", "Hg", "S", "Mg", "S", "Cd", "S", "Cd", "S", "Hg", "S", "Mg", "S", "Mg", "S", "Mg", "S", "Mg", "S", "Mg", "S", "Mg", "S", "Mg", "S", "Mg", "S", "Mg", "S"], "positions_A": [[-0.022, 0.03, 1.014], [0.0, 1.541, 3.073], [2.052, 2.849, 3.074], [2.073, 4.184, 1.024], [-0.022, 0.029, 5.131], [-0.002, 1.56, 7.171], [2.055, 2.848, 7.175], [2.087, 4.174, 5.125], [-0.011, 5.614, 1.008], [-0.038, 7.093, 3.058], [2.051, 8.494, 3.072], [2.068, 9.868, 0.956], [-0.013, 5.628, 5.151], [-0.006, 7.155, 7.197], [2.047, 8.454, 7.172], [2.068, 9.866, 5.189], [3.997, 0.03, 1.024], [3.994, 1.368, 3.074], [5.939, 2.848, 3.074], [5.908, 4.17, 1.021], [3.997, 0.03, 5.124], [3.999, 1.372, 7.173], [5.936, 2.847, 7.174], [5.892, 4.16, 5.128], [3.995, 5.674, 1.025], [4.081, 6.984, 3.075], [5.989, 8.501, 3.074], [5.908, 9.823, 1.024], [3.995, 5.676, 5.126], [4.006, 7.014, 7.174], [5.951, 8.493, 7.173], [5.908, 9.822, 5.123]]}}, "second_layer": {"material": "Al0.3125Ga0.6875As0.75Sb0.25", "cell": "one special quasirandom structure of 32 atoms", "unstrained_a_by_Vegards_law_A": 5.773, "mean_strain_in_plane_percent": -2.13, "strain_along_growth_axis_percent": 1.38, "mean_tensile_stress_in_plane_GPa": -3.4, "mean_bond_lengths_A": {"Al–As": 2.444, "Al–Sb": 2.587, "Ga–As": 2.444, "Ga–Sb": 2.578}, "band_gap_eV": {"HSE06": 1.381, "HSE06 with spin–orbit coupling": 1.265}, "HSE06_valleys_above_conduction_edge_eV": {"X": [0.3, 0.32, 0.0], "Δ": [0.31, 0.33, 0.05], "L": [0.48, 0.47, 0.08, 0.07], "Γ": [0.11]}, "splitting_of_top_two_valence_bands_from_its_parents_under_this_strain_eV": 0.145, "small_cells_own_highest_level_above_the_valence_edge_eV": -0.022, "structure_before_relaxing": {"cell_A": [[7.99, 0.0, 0.0], [0.0, 11.3, 0.0], [0.0, 0.0, 8.27]], "symbols": ["Al", "As", "Al", "As", "Ga", "As", "Al", "As", "Ga", "As", "Ga", "As", "Ga", "As", "Ga", "As", "Ga", "As", "Al", "Sb", "Ga", "Sb", "Ga", "As", "Al", "Sb", "Ga", "As", "Ga", "Sb", "Ga", "As"], "positions_A": [[0.0, 0.0, 1.034], [0.0, 1.412, 3.101], [1.998, 2.825, 3.101], [1.998, 4.238, 1.034], [0.0, 0.0, 5.169], [0.0, 1.412, 7.237], [1.998, 2.825, 7.237], [1.998, 4.238, 5.169], [0.0, 5.65, 1.034], [0.0, 7.062, 3.101], [1.998, 8.475, 3.101], [1.998, 9.888, 1.034], [0.0, 5.65, 5.169], [0.0, 7.062, 7.237], [1.998, 8.475, 7.237], [1.998, 9.888, 5.169], [3.995, 0.0, 1.034], [3.995, 1.412, 3.101], [5.993, 2.825, 3.101], [5.993, 4.238, 1.034], [3.995, 0.0, 5.169], [3.995, 1.412, 7.237], [5.993, 2.825, 7.237], [5.993, 4.238, 5.169], [3.995, 5.65, 1.034], [3.995, 7.062, 3.101], [5.993, 8.475, 3.101], [5.993, 9.888, 1.034], [3.995, 5.65, 5.169], [3.995, 7.062, 7.237], [5.993, 8.475, 7.237], [5.993, 9.888, 5.169]]}, "structure_after_relaxing": {"cell_A": [[7.99, 0.0, 0.0], [0.0, 11.3, 0.0], [0.0, 0.0, 8.277]], "symbols": ["Al", "As", "Al", "As", "Ga", "As", "Al", "As", "Ga", "As", "Ga", "As", "Ga", "As", "Ga", "As", "Ga", "As", "Al", "Sb", "Ga", "Sb", "Ga", "As", "Al", "Sb", "Ga", "As", "Ga", "Sb", "Ga", "As"], "positions_A": [[0.004, 0.058, 1.041], [0.018, 1.363, 3.124], [1.97, 2.806, 3.118], [1.902, 4.177, 1.057], [0.014, 0.03, 5.171], [0.028, 1.357, 7.224], [1.88, 2.902, 7.235], [1.947, 4.198, 5.156], [0.061, 5.778, 1.045], [0.021, 7.081, 3.117], [1.902, 8.57, 3.118], [1.958, 9.907, 1.05], [0.01, 5.701, 5.158], [0.025, 7.089, 7.227], [1.921, 8.595, 7.226], [1.953, 9.9, 5.157], [4.004, -0.057, 1.123], [3.976, 1.373, 3.124], [6.013, 2.724, 3.205], [6.03, 4.188, 1.044], [3.986, -0.082, 5.09], [3.984, 1.379, 7.228], [6.11, 2.814, 7.139], [6.051, 4.205, 5.151], [3.86, 5.566, 1.03], [3.99, 7.073, 3.121], [6.103, 8.548, 3.104], [6.046, 9.903, 1.052], [3.997, 5.514, 5.174], [3.988, 7.076, 7.222], [6.089, 8.566, 7.245], [6.041, 9.896, 5.159]]}}, "superlattice_before_relaxing": {"cell_A": [[7.99, 0.0, 0.0], [0.0, 11.3, 0.0], [0.0, 0.0, 32.951]], "symbols": ["Hg", "S", "Mg", "S", "Hg", "S", "Mg", "S", "Cd", "S", "Cd", "S", "Hg", "S", "Mg", "S", "Mg", "S", "Mg", "S", "Mg", "S", "Mg", "S", "Mg", "S", "Mg", "S", "Mg", "S", "Mg", "S", "Hg", "S", "Mg", "S", "Hg", "S", "Mg", "S", "Cd", "S", "Cd", "S", "Hg", "S", "Mg", "S", "Mg", "S", "Mg", "S", "Mg", "S", "Mg", "S", "Mg", "S", "Mg", "S", "Mg", "S", "Mg", "S", "Al", "As", "Al", "As", "Ga", "As", "Al", "As", "Ga", "As", "Ga", "As", "Ga", "As", "Ga", "As", "Ga", "As", "Al", "Sb", "Ga", "Sb", "Ga", "As", "Al", "Sb", "Ga", "As", "Ga", "Sb", "Ga", "As", "Al", "As", "Al", "As", "Ga", "As", "Al", "As", "Ga", "As", "Ga", "As", "Ga", "As", "Ga", "As", "Ga", "As", "Al", "Sb", "Ga", "Sb", "Ga", "As", "Al", "Sb", "Ga", "As", "Ga", "Sb", "Ga", "As"], "positions_A": [[7.968, 0.03, 1.014], [0.0, 1.541, 3.073], [2.052, 2.849, 3.074], [2.073, 4.184, 1.024], [7.969, 0.029, 5.131], [7.988, 1.56, 7.171], [2.055, 2.848, 7.175], [2.087, 4.174, 5.125], [7.98, 5.614, 1.008], [7.953, 7.093, 3.058], [2.051, 8.494, 3.072], [2.068, 9.868, 0.956], [7.978, 5.628, 5.151], [7.985, 7.155, 7.197], [2.047, 8.454, 7.172], [2.068, 9.866, 5.189], [3.997, 0.03, 1.024], [3.994, 1.368, 3.074], [5.939, 2.848, 3.074], [5.908, 4.17, 1.021], [3.997, 0.03, 5.124], [3.999, 1.372, 7.173], [5.936, 2.847, 7.174], [5.892, 4.16, 5.128], [3.995, 5.674, 1.025], [4.081, 6.984, 3.075], [5.989, 8.501, 3.074], [5.908, 9.823, 1.024], [3.995, 5.676, 5.126], [4.006, 7.014, 7.174], [5.951, 8.493, 7.173], [5.908, 9.822, 5.123], [7.968, 0.03, 9.212], [0.0, 1.541, 11.272], [2.052, 2.849, 11.272], [2.073, 4.184, 9.223], [7.969, 0.029, 13.329], [7.988, 1.56, 15.37], [2.055, 2.848, 15.373], [2.087, 4.174, 13.323], [7.98, 5.614, 9.207], [7.953, 7.093, 11.257], [2.051, 8.494, 11.271], [2.068, 9.868, 9.154], [7.978, 5.628, 13.349], [7.985, 7.155, 15.395], [2.047, 8.454, 15.37], [2.068, 9.866, 13.388], [3.997, 0.03, 9.223], [3.994, 1.368, 11.273], [5.939, 2.848, 11.272], [5.908, 4.17, 9.22], [3.997, 0.03, 13.323], [3.999, 1.372, 15.372], [5.936, 2.847, 15.373], [5.892, 4.16, 13.326], [3.995, 5.674, 9.223], [4.081, 6.984, 11.273], [5.989, 8.501, 11.273], [5.908, 9.823, 9.223], [3.995, 5.676, 13.324], [4.006, 7.014, 15.373], [5.951, 8.493, 15.371], [5.908, 9.822, 13.322], [0.004, 0.058, 17.438], [0.018, 1.363, 19.521], [1.97, 2.806, 19.515], [1.902, 4.177, 17.454], [0.014, 0.03, 21.568], [0.028, 1.357, 23.621], [1.88, 2.902, 23.632], [1.947, 4.198, 21.553], [0.061, 5.778, 17.442], [0.021, 7.081, 19.514], [1.902, 8.57, 19.515], [1.958, 9.907, 17.447], [0.01, 5.701, 21.555], [0.025, 7.089, 23.624], [1.921, 8.595, 23.623], [1.953, 9.9, 21.554], [4.004, 11.243, 17.52], [3.976, 1.373, 19.521], [6.013, 2.724, 19.602], [6.03, 4.188, 17.441], [3.986, 11.218, 21.487], [3.984, 1.379, 23.626], [6.11, 2.814, 23.536], [6.051, 4.205, 21.548], [3.86, 5.566, 17.427], [3.99, 7.073, 19.518], [6.103, 8.548, 19.501], [6.046, 9.903, 17.449], [3.997, 5.514, 21.571], [3.988, 7.076, 23.619], [6.089, 8.566, 23.642], [6.041, 9.896, 21.556], [0.004, 0.058, 25.715], [0.018, 1.363, 27.798], [1.97, 2.806, 27.793], [1.902, 4.177, 25.731], [0.014, 0.03, 29.845], [0.028, 1.357, 31.899], [1.88, 2.902, 31.909], [1.947, 4.198, 29.83], [0.061, 5.778, 25.719], [0.021, 7.081, 27.791], [1.902, 8.57, 27.792], [1.958, 9.907, 25.724], [0.01, 5.701, 29.832], [0.025, 7.089, 31.901], [1.921, 8.595, 31.9], [1.953, 9.9, 29.831], [4.004, 11.243, 25.797], [3.976, 1.373, 27.799], [6.013, 2.724, 27.879], [6.03, 4.188, 25.718], [3.986, 11.218, 29.764], [3.984, 1.379, 31.903], [6.11, 2.814, 31.813], [6.051, 4.205, 29.825], [3.86, 5.566, 25.704], [3.99, 7.073, 27.795], [6.103, 8.548, 27.778], [6.046, 9.903, 25.727], [3.997, 5.514, 29.848], [3.988, 7.076, 31.896], [6.089, 8.566, 31.919], [6.041, 9.896, 29.833]]}, "superlattice_after_relaxing": {"cell_A": [[7.99, 0.0, 0.0], [0.0, 11.3, 0.0], [0.0, 0.0, 32.951]], "symbols": ["Hg", "S", "Mg", "S", "Hg", "S", "Mg", "S", "Cd", "S", "Cd", "S", "Hg", "S", "Mg", "S", "Mg", "S", "Mg", "S", "Mg", "S", "Mg", "S", "Mg", "S", "Mg", "S", "Mg", "S", "Mg", "S", "Hg", "S", "Mg", "S", "Hg", "S", "Mg", "S", "Cd", "S", "Cd", "S", "Hg", "S", "Mg", "S", "Mg", "S", "Mg", "S", "Mg", "S", "Mg", "S", "Mg", "S", "Mg", "S", "Mg", "S", "Mg", "S", "Al", "As", "Al", "As", "Ga", "As", "Al", "As", "Ga", "As", "Ga", "As", "Ga", "As", "Ga", "As", "Ga", "As", "Al", "Sb", "Ga", "Sb", "Ga", "As", "Al", "Sb", "Ga", "As", "Ga", "Sb", "Ga", "As", "Al", "As", "Al", "As", "Ga", "As", "Al", "As", "Ga", "As", "Ga", "As", "Ga", "As", "Ga", "As", "Ga", "As", "Al", "Sb", "Ga", "Sb", "Ga", "As", "Al", "Sb", "Ga", "As", "Ga", "Sb", "Ga", "As"], "positions_A": [[7.948, 0.147, 0.781], [0.002, 1.313, 3.108], [2.013, 2.625, 3.074], [1.982, 4.073, 1.034], [7.975, -0.193, 5.148], [7.994, 1.346, 7.198], [2.045, 2.648, 7.184], [2.097, 3.969, 5.127], [7.958, 5.7, 0.881], [7.949, 6.909, 3.105], [2.03, 8.316, 3.027], [1.979, 9.77, 0.947], [7.984, 5.42, 5.174], [7.985, 6.96, 7.225], [2.026, 8.283, 7.169], [2.091, 9.674, 5.179], [4.021, -0.234, 1.181], [3.998, 1.203, 3.152], [5.983, 2.626, 3.076], [6.007, 4.045, 1.05], [4.007, -0.143, 5.187], [4.003, 1.196, 7.222], [5.956, 2.64, 7.169], [5.893, 3.958, 5.128], [4.016, 5.423, 1.233], [4.076, 6.82, 3.198], [5.999, 8.313, 3.065], [6.018, 9.689, 1.016], [4.001, 5.477, 5.214], [3.993, 6.84, 7.23], [5.956, 8.295, 7.181], [5.898, 9.626, 5.132], [7.966, -0.165, 9.25], [-0.003, 1.331, 11.329], [2.036, 2.647, 11.276], [2.067, 3.983, 9.235], [7.971, -0.206, 13.374], [8.025, 1.306, 15.481], [2.031, 2.722, 15.405], [2.076, 3.984, 13.323], [7.986, 5.442, 9.258], [7.938, 6.899, 11.329], [2.045, 8.285, 11.254], [2.076, 9.687, 9.159], [7.986, 5.469, 13.474], [8.009, 7.038, 15.509], [2.007, 8.442, 15.435], [2.083, 9.685, 13.358], [4.006, -0.152, 9.253], [3.995, 1.187, 11.303], [5.951, 2.643, 11.225], [5.923, 3.977, 9.2], [3.995, -0.145, 13.356], [3.969, 1.214, 15.409], [5.973, 2.582, 15.234], [5.913, 3.976, 13.258], [4.001, 5.458, 9.238], [4.073, 6.774, 11.286], [5.967, 8.298, 11.28], [5.904, 9.627, 9.237], [3.997, 5.464, 13.33], [3.962, 6.953, 15.31], [5.973, 8.399, 15.433], [5.891, 9.633, 13.323], [0.003, 0.14, 17.484], [0.022, 1.58, 19.478], [1.991, 3.022, 19.506], [1.986, 4.321, 17.43], [0.019, 0.241, 21.525], [0.029, 1.557, 23.593], [1.884, 3.097, 23.63], [1.944, 4.388, 21.554], [0.066, 5.779, 17.538], [0.02, 7.267, 19.49], [1.919, 8.758, 19.536], [1.975, 10.036, 17.463], [0.009, 5.894, 21.529], [0.025, 7.28, 23.597], [1.925, 8.781, 23.627], [1.949, 10.089, 21.564], [3.999, 11.374, 17.541], [3.981, 1.576, 19.487], [6.006, 2.941, 19.586], [5.993, 4.274, 17.354], [3.989, 11.397, 21.446], [3.983, 1.568, 23.587], [6.107, 3.01, 23.547], [6.054, 4.393, 21.551], [3.899, 5.762, 17.283], [3.996, 7.249, 19.42], [6.093, 8.746, 19.512], [6.022, 10.035, 17.44], [3.996, 5.694, 21.494], [3.991, 7.257, 23.561], [6.088, 8.756, 23.633], [6.052, 10.09, 21.557], [0.0, 0.248, 25.673], [0.016, 1.55, 27.753], [1.972, 2.994, 27.79], [1.907, 4.37, 25.729], [0.005, 0.22, 29.795], [0.007, 1.682, 31.747], [1.974, 3.056, 31.909], [1.958, 4.381, 29.835], [0.062, 5.964, 25.678], [0.023, 7.268, 27.741], [1.897, 8.775, 27.796], [1.955, 10.1, 25.72], [0.005, 5.867, 29.752], [-0.004, 7.245, 31.772], [1.961, 8.635, 31.82], [1.964, 10.096, 29.852], [4.001, 11.434, 25.759], [3.973, 1.566, 27.761], [6.008, 2.909, 27.908], [6.027, 4.378, 25.741], [3.985, 11.449, 29.74], [3.984, 1.447, 31.97], [6.0, 3.009, 31.867], [6.023, 4.401, 29.862], [3.861, 5.766, 25.673], [3.981, 7.275, 27.776], [6.103, 8.736, 27.763], [6.043, 10.093, 25.714], [3.985, 5.731, 29.839], [3.994, 7.093, 32.023], [6.024, 8.642, 31.814], [6.021, 10.095, 29.821]]}, "run_times": ["r²SCAN+rVV10 relaxation of a strained layer in VASP, 2 runs (32 atoms): 1,444 to 8,284 s each on 16 vCPUs (AMD EPYC, Intel Xeon).", "r²SCAN and HSE06 levels of a strained layer in VASP, 2 runs (32 atoms): 1,779 to 2,019 s each on 16 vCPUs (AMD EPYC).", "r²SCAN levels of a strained layer, without and with spin–orbit coupling, in VASP, 2 runs (32 atoms): 448 to 533 s each on 16 vCPUs (AMD EPYC, Intel Xeon).", "r²SCAN relaxation of the superlattice in VASP (128 atoms): 6,004 s on 60 vCPUs (Intel Xeon)."]}